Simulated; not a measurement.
{"material": "amorphous Al₆₈Mg₂₃B₉ oxynitride with 9% N", "nominal_atomic_percent": {"Al": 29.24, "B": 3.87, "Mg": 9.89, "N": 5.13, "O": 51.87}, "how_its_cells_were_made": "The learned potential PET-MAD-S 1.6 cooled 6 melts of about 100 atoms (starting temperature 3200 to 3800 K) at 89 to 100 K/ps, with its pressure corrected to DFT's, to 45% of their starting temperature, and then to 300 K in a few ps. VASP, in r²SCAN+rVV10 without spin, then relaxed each glass's atoms and volume at 0 K. Springs kept the hot anions from pairing. So fast a quench leaves more disorder than a real glass has, and the composition may really crystallise or unmix.", "cell": "Number 4 of 6. One cell's values scatter about the glass's.", "atoms_in_the_cell": {"Al": 30, "B": 3, "Mg": 10, "N": 5, "O": 52}, "structure": {"method": "A learned potential's quench, last relaxed in r²SCAN+rVV10 by our DFT code.", "cubic_cell_side_angstrom": 10.344, "positions_angstrom": {"Al": [[3.34, 1.35, 8.66], [8.54, 8.15, 8.28], [8.0, 5.11, 4.79], [1.42, 6.64, 7.37], [8.18, 1.66, 1.6], [6.86, 8.07, 5.63], [8.54, 2.33, 6.06], [9.69, 9.6, 5.81], [0.1, 0.75, 8.36], [4.77, 9.81, 3.67], [5.62, 5.6, 3.86], [6.72, 5.48, 8.98], [9.05, 5.15, 7.63], [5.68, 6.62, 0.78], [1.32, 1.53, 5.96], [1.75, 8.23, 4.27], [2.61, 3.64, 7.87], [5.97, 2.62, 7.54], [7.44, 0.14, 8.98], [9.03, 2.86, 9.35], [0.53, 4.47, 5.44], [3.15, 4.54, 4.73], [0.48, 5.71, 2.99], [3.4, 1.99, 3.28], [2.19, 9.49, 7.67], [5.94, 2.57, 4.13], [10.2, 10.04, 2.74], [7.6, 0.09, 3.88], [8.71, 4.84, 0.58], [3.22, 3.34, 0.88]], "B": [[4.89, 8.78, 1.23], [0.1, 7.55, 9.66], [4.54, 0.86, 0.98]], "Mg": [[3.23, 6.47, 9.6], [5.39, 0.02, 6.37], [2.19, 8.94, 0.39], [1.14, 1.25, 0.78], [7.9, 8.95, 0.83], [3.21, 6.56, 2.06], [5.09, 8.3, 8.63], [1.02, 5.06, 10.19], [0.68, 2.62, 3.37], [3.83, 7.55, 5.91]], "N": [[3.95, 7.9, 0.62], [4.66, 10.07, 1.85], [9.55, 4.61, 9.28], [0.77, 10.26, 6.72], [6.29, 9.46, 4.6]], "O": [[2.69, 2.82, 9.66], [8.23, 3.14, 0.68], [6.93, 6.52, 4.75], [10.3, 2.74, 5.36], [8.47, 8.41, 6.36], [8.7, 0.65, 5.21], [0.15, 5.55, 6.74], [2.84, 5.05, 0.83], [9.83, 1.45, 2.37], [0.11, 7.59, 8.26], [2.06, 1.58, 4.39], [6.95, 8.77, 9.07], [9.23, 7.84, 10.18], [9.0, 2.05, 7.74], [4.69, 1.16, 4.21], [1.78, 10.28, 9.24], [2.11, 2.51, 2.01], [8.37, 4.21, 6.24], [0.27, 9.21, 4.27], [1.56, 7.07, 2.95], [4.23, 2.79, 7.68], [2.17, 5.3, 8.44], [8.52, 9.56, 2.63], [7.85, 6.42, 7.97], [7.21, 5.73, 0.39], [10.15, 5.13, 1.53], [4.35, 0.69, 9.99], [7.65, 0.55, 0.33], [6.33, 0.93, 7.92], [5.48, 8.17, 6.74], [4.21, 5.9, 4.89], [3.43, 8.79, 4.28], [6.61, 2.37, 5.82], [10.23, 1.71, 9.84], [1.25, 7.18, 10.3], [6.18, 8.23, 1.35], [1.19, 9.87, 1.69], [4.25, 3.5, 3.87], [6.79, 3.83, 8.48], [3.68, 0.05, 7.39], [1.56, 4.52, 3.84], [5.21, 6.3, 9.33], [6.76, 4.21, 3.88], [2.87, 7.83, 7.98], [4.46, 2.16, 1.57], [9.06, 9.92, 8.45], [7.14, 1.64, 3.08], [9.63, 5.35, 4.23], [1.83, 7.29, 5.76], [5.07, 5.94, 2.28], [2.26, 4.14, 6.15], [1.71, 2.1, 7.59]]}}, "density": {"method": "The volume that VASP's r²SCAN+rVV10 gave after the learned potential's quench.", "known_error": "It was 4% from the measured density (root mean square) in 45 oxide glasses and dense films.", "g_per_cm3": 2.98}, "thermal_conductivity": {"method": "Calculated by the harmonic theory of Allen and Feldman, in r²SCAN+rVV10 without spin, by our plane-wave PAW DFT code. That relaxed the cell's atoms again at its volume, to 0.003 eV/Å, and found its force constants by perturbation theory, at 500 eV and Γ. They were interpolated to 4×4×4 wavevectors, with the long-ranged forces of the Born charges. A mode's diffusivity sums its couplings to the others by the heat flux, and we gave that sum's delta function a Gaussian's standard deviation of 1.5 meV, which is four spacings of the lower half of the modes. The modes have Bose–Einstein statistics, and the structure is frozen at every temperature. Anharmonicity, the long free paths of sound waves, any electrons' heat and a film's interfaces are left out.", "known_error": "It usually reads low, and it failed its check on films. For about 55 bulk oxide glasses at room temperature, it gave a median 0.8 of the measured value, and 0.65 to 1.1 for eight in ten. About a quarter of those were measured as diffusivities, which we multiplied by our own heat capacities. For 19 oxide and nitride films the median was 0.8 too, but that range was 0.5 to 1.6, and it predicted the changes between one laboratory's films no better than assuming none. In–Zn and In–Ga–Zn oxides read 0.45 to 0.75, and no oxide of Hf or Zr could be checked. Other temperatures are nearly unchecked, and the cold values can be much lower still, as Si₃N₄'s was at 100 K.", "at_300_k_w_per_m_k": 1.44, "along_x_y_and_z_at_300_k_w_per_m_k": [1.55, 1.37, 1.4], "by_temperature_w_per_m_k": {"100 K": 0.561, "150 K": 0.89, "200 K": 1.14, "250 K": 1.31, "300 K": 1.44, "400 K": 1.6, "500 K": 1.69, "600 K": 1.75}}, "dielectric_response": {"method": "Perturbation theory in r²SCAN+rVV10 by our DFT code, on a shifted 2×2×2 mesh, with the ions' part from the harmonic modes at Γ. One soft mode can dominate that part in a cell.", "known_error": "These weren't themselves checked against measurements. In 356 oxide cells both constants were a median 2% above those of a method in VASP, whose static constant erred by about 25% against measured oxides. That one was 1.6 to 1.8 times too high for five of nine films with much La or Zr, and only 0.4 to 0.6 of the four highest measured constants, those of Nb₂O₅, SrTa₂O₆, LaLuO₃ and a bismuth borate.", "electronic_dielectric_constant": 2.85, "static_dielectric_constant": 8.86, "mean_born_charges_e": {"Al": 2.68, "B": 1.9, "Mg": 2.02, "N": -2.09, "O": -1.84}}, "run_times": ["r²SCAN+rVV10 relaxation, perturbation theory with a field and Allen–Feldman sums in our DFT code (100 atoms): 370 s on 16 vCPUs (AMD EPYC)."]}